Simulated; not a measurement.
{"conductor": "Cu (fcc)", "boundary": "Σ13 (510)[001] symmetric tilt boundary", "disorientation_deg": 22.6, "guest": "Ti", "series": ["The resistance that guests add to the Σ13 (510)[001] symmetric tilt boundary of Cu (fcc)", "The resistance that Ti adds to conductors' grain boundaries"], "method": "Landauer transmission at zero bias between two semi-infinite perfect crystals, from plane-wave PAW DFT in our DFT code, in r²SCAN, PBEsol and LAK (the meta-GGA of Lebeda, Aschebrock and Kümmel), all on one structure. The junction's potential comes from a slab of 138 atoms, with about 15 Å or more of each crystal, k-points that span 38 Å or more, a Gaussian smearing of 0.1 eV and no search for lower electronic states. Each crystal's potential comes from a bulk run of its own. The plane waves fade out smoothly around 450 eV in r²SCAN, 360 eV in PBEsol and 570 eV in LAK. The conductance per area, G, is averaged over the electrons' energies at 300 K, with the atoms at rest, and is summed over 884 inequivalent k-points in r²SCAN, which the program refined. With G₁ and G₂ the perfect crystals' ballistic conductances, the specific resistance is 1/G − (1/G₁ + 1/G₂)/2, a formula that takes the arriving electrons' directions to be randomised. 1 fΩ m² is 10⁻¹⁵ Ω m². Those sizes and methods are of the cell with 3.07 guests per nm². The clean boundary has the same cutoffs, in its own repeat.", "structure_found_by": "The clean boundary is flat, ordered and at 0 K. 1,031 trials on interatomic potentials, ranked by the learned potential PET-MAD, proposed its forms. r²SCAN relaxed the best in a periodic bicrystal, whose boundaries are about 12 Å apart, and this is the lowest that ended soundly, or the simplest that ties with it. It was then set between two perfect crystals at r²SCAN's lattice, which were held at the offset of that bicrystal's grains, and r²SCAN relaxed the 18 Å between them again, in a slab with about 7 Å or more of each. At 1.02 guests per nm², a learned potential proposed the guest's sites, r²SCAN relaxed 7 of them, and the lowest sound one was taken. Each denser cell starts from that site in a smaller repeat, with no new search, so it needn't be the lowest form at its coverage, and whether it would form wasn't calculated. Every cell was relaxed as a bicrystal with guests at one of its two boundaries, whose grains could part and slide, and then between perfect crystals as the clean one was. The guests are an ordered array, and not a random one. Their moments are all parallel, and a cell that lost them in its first relaxation goes on without spin. Each spin's own resistance is what it would have alone, so those two don't combine into the total.", "tests": "On 15 ordered grain boundaries in 11 conductors, 25 Å of each crystal in the slab changed the resistance by at most 0.5%. Relaxing a region about 10 Å thicker around each of those boundaries changed its resistance by at most 2%. As a second code, SIESTA with TBtrans repeated 200 of our smaller ordered boundaries in PBEsol, on the same structures and by the same formula. Of those, 95 had a guest, and 183 were drawn at random. It gave no result on 2 more. Our DFT code's whole resistance differed from SIESTA's by a median 1.3%, and by at most 20%. In seven null tests, in which the guest was the host's own atom in a shaken supercell, the resistance came within 1.5% of the clean boundary's, and our margin for a real change is twice that. Without the refined run, what the guests add in the main method moved by a median 0.2% of the clean boundary's resistance, and by at most 3%, in 51 cells of 19 cases. A null test at copper's coherent twin was then 3.6% off, so without that run the margin is 7% at a boundary that reflects under a tenth.", "lab_check": "We found no usable measurement of what a known amount of an impurity adds to a boundary's resistance. On elemental metals' clean boundaries this method missed its lab check, as in earlier studies, since real polycrystals resisted up to several times as much.", "the_dilute_site": {"about": "In r²SCAN, PBEsol and RPBE, on r²SCAN's structures, scaled to each method's lattice, at a fixed length and at 0 K. A negative energy favours the boundary over the guest's lowest site in the bulk. In 20 tests, twice the area moved such an energy by about 0.04 eV on average (3 to 6% of the mean size), and by 0.2 eV at most. The lab check above isn't of these energies.", "sort": "in place of Cu", "distance_from_the_boundary's_plane_A": 0.0, "segregation_energy_eV": {"r²SCAN": -0.86, "PBEsol": -0.82, "RPBE": -0.65}}, "by_coverage": [{"guests_per_nm2": 1.02, "guests'_spacing_along_their_rows_and_between_those_A": [9.1, 10.8], "doubts": ["What a magnetic guest adds has differed up to tenfold between our functionals, and the main one needn't be the best. Outside MoSi2, our only test of such guests is that leaving out the refined run moved six by about 1% of the clean boundary's resistance, or less.", "Some of these results are doubtful; see the notes after them."], "results": {"r²SCAN": {"specific_resistance_fOhm_m2": 0.235, "conductance_per_fOhm_m2": 0.8919, "perfect_crystal's_ballistic_conductance_per_fOhm_m2": 1.13, "percent_of_channels_reflected": 21.0, "specific_resistance_by_spin_fOhm_m2": {"up": 0.574, "down": 0.375}, "program's_estimate_of_the_k_sum's_error_in_the_conductance_percent": 0.6}, "PBEsol": {"specific_resistance_fOhm_m2": 0.246, "conductance_per_fOhm_m2": 0.8854, "perfect_crystal's_ballistic_conductance_per_fOhm_m2": 1.13, "percent_of_channels_reflected": 21.8, "specific_resistance_by_spin_fOhm_m2": {"up": 0.493, "down": 0.493}, "program's_estimate_of_the_k_sum's_error_in_the_conductance_percent": 0.6}, "LDA": {"specific_resistance_fOhm_m2": 0.246, "conductance_per_fOhm_m2": 0.8863, "perfect_crystal's_ballistic_conductance_per_fOhm_m2": 1.13, "percent_of_channels_reflected": 21.8, "specific_resistance_by_spin_fOhm_m2": {"up": 0.491, "down": 0.491}, "program's_estimate_of_the_k_sum's_error_in_the_conductance_percent": 0.6}}, "clean_boundary's_specific_resistance_fOhm_m2": {"r²SCAN": 0.112, "PBEsol": 0.111, "LDA": 0.109}, "added_resistance_fOhm_m2": {"r²SCAN": 0.123, "PBEsol": 0.135, "LDA": 0.137}, "added_as_percent_of_the_clean": {"r²SCAN": 110, "PBEsol": 121, "LDA": 126}, "in_r²SCAN": {"guest's_neighbours_within_1.25_times_its_shortest_bonds_A": {"Cu": [2.66, 2.66, 2.7, 2.7, 2.7, 2.7, 2.86, 2.86, 2.92, 2.92, 2.92, 2.92, 2.97, 2.97]}, "widening_over_the_clean_boundary_A": 0.01, "grains'_slide_from_the_start_A": 0.0, "largest_change_in_a_distance_under_3.5_A_from_the_start_A": 0.03, "guest's_Bader_charge_e": 1.43}, "guest's_moment_muB": {"r²SCAN": 0.77, "PBEsol": 0.0, "LDA": 0.0}, "notes_on_the_results": {"doubts": ["The methods' moments on the guest differ by over half."]}}, {"guests_per_nm2": 3.07, "guests'_spacing_along_their_rows_and_between_those_A": [3.6, 9.1], "doubts": ["Some of these results are doubtful; see the notes after them."], "results": {"r²SCAN": {"specific_resistance_fOhm_m2": 0.331, "conductance_per_fOhm_m2": 0.8224, "perfect_crystal's_ballistic_conductance_per_fOhm_m2": 1.13, "percent_of_channels_reflected": 27.2, "program's_estimate_of_the_k_sum's_error_in_the_conductance_percent": 0.5}, "PBEsol": {"specific_resistance_fOhm_m2": 0.335, "conductance_per_fOhm_m2": 0.8211, "perfect_crystal's_ballistic_conductance_per_fOhm_m2": 1.13, "percent_of_channels_reflected": 27.5, "program's_estimate_of_the_k_sum's_error_in_the_conductance_percent": 0.5}, "LAK": {"specific_resistance_fOhm_m2": 0.335, "conductance_per_fOhm_m2": 0.8176, "perfect_crystal's_ballistic_conductance_per_fOhm_m2": 1.13, "percent_of_channels_reflected": 27.4, "program's_estimate_of_the_k_sum's_error_in_the_conductance_percent": 0.5}}, "clean_boundary's_specific_resistance_fOhm_m2": {"r²SCAN": 0.112, "PBEsol": 0.111, "LAK": 0.115}, "added_resistance_fOhm_m2": {"r²SCAN": 0.219, "PBEsol": 0.224, "LAK": 0.22}, "added_as_percent_of_the_clean": {"r²SCAN": 195, "PBEsol": 201, "LAK": 191}, "agreement": "All 3 methods with a value have it raise the resistance, by 191% to 201%.", "in_r²SCAN": {"guest's_neighbours_within_1.25_times_its_shortest_bonds_A": {"Cu": [2.66, 2.66, 2.68, 2.68, 2.68, 2.68, 2.89, 2.89, 2.91, 2.91, 2.91, 2.91, 3.01, 3.02]}, "widening_over_the_clean_boundary_A": 0.04, "grains'_slide_from_the_start_A": 0.01, "largest_change_in_a_distance_under_3.5_A_from_the_start_A": 0.08, "guest's_Bader_charge_e": 1.46}, "notes_on_the_results": {"doubts": ["In r²SCAN and PBEsol and LAK this cell or the clean one lacks the second, refined self-consistent run, so their difference is less sure."]}}], "the_boundary": {"about": "In r²SCAN, for the clean boundary in the periodic bicrystal. A bond joins atoms within 3.05 Å. An atom is disturbed if its neighbours lie, as a root mean square, over a tenth of the shortest bond from their places in either grain.", "lattice_constants_A": [3.576, 3.576, 3.576], "energy_J_m2": 0.942, "excess_volume_A3_per_A2": 0.22, "repeat's_area_A2": 32.6, "the_boundary's_plane_is": "a mirror", "disturbed_atoms_per_nm2": 30.7, "net_bonds_missing_per_nm2": 6.1, "shortest_distances_A": {"bicrystal": {"Cu–Cu": 2.31}, "bulk": {"Cu–Cu": 2.53}}}, "structure_at_3.07_guests_per_nm2": {"guest's_place_among_the_atoms_between_counted_from_0": 27, "repeat_in_the_plane_A": [[3.5757, 0.0, 0.0], [0.0, 9.1162, 0.0]], "lower_crystal": {"fills_the_heights_below_A": 2.927, "vectors_A": [[-3.5757, 0.0, 0.0], [0.0, -9.1162, 0.0], [1.7878, -1.7531, 0.3506]], "atoms_A": [["Cu", 2.684, 5.435, 5.907]]}, "atoms_between_A": [["Cu", 2.684, 1.228, 3.1], ["Cu", 0.897, 8.586, 3.46], ["Cu", 2.684, 6.833, 3.819], ["Cu", 0.897, 5.089, 4.158], ["Cu", 2.684, 3.339, 4.499], ["Cu", 0.896, 1.584, 4.848], ["Cu", 2.684, 8.94, 5.206], ["Cu", 0.897, 7.177, 5.58], ["Cu", 2.685, 5.422, 5.935], ["Cu", 0.897, 3.687, 6.259], ["Cu", 2.684, 1.949, 6.591], ["Cu", 0.897, 0.199, 6.94], ["Cu", 2.684, 7.526, 7.313], ["Cu", 0.896, 5.737, 7.702], ["Cu", 2.684, 3.998, 8.063], ["Cu", 0.896, 2.327, 8.368], ["Cu", 2.684, 0.59, 8.672], ["Cu", 0.897, 7.905, 8.991], ["Cu", 2.684, 6.042, 9.417], ["Cu", 0.896, 4.313, 9.964], ["Cu", 2.684, 2.7, 10.272], ["Cu", 0.897, 0.975, 10.391], ["Cu", 2.684, 8.221, 10.644], ["Cu", 0.896, 6.463, 11.007], ["Cu", 0.897, 8.527, 12.19], ["Cu", 2.684, 1.124, 12.19], ["Cu", 0.896, 2.888, 12.19], ["Ti", 2.684, 4.86, 12.191], ["Cu", 0.897, 6.463, 13.373], ["Cu", 2.685, 8.222, 13.736], ["Cu", 0.897, 0.975, 13.989], ["Cu", 2.685, 2.7, 14.108], ["Cu", 0.896, 4.313, 14.417], ["Cu", 2.685, 6.043, 14.964], ["Cu", 0.897, 7.905, 15.39], ["Cu", 2.685, 0.591, 15.709], ["Cu", 0.897, 2.327, 16.012], ["Cu", 2.685, 3.999, 16.317], ["Cu", 0.897, 5.738, 16.678], ["Cu", 2.685, 7.528, 17.068], ["Cu", 0.897, 0.2, 17.44], ["Cu", 2.684, 1.95, 17.789], ["Cu", 0.897, 3.688, 18.121], ["Cu", 2.685, 5.423, 18.446], ["Cu", 0.897, 7.178, 18.801], ["Cu", 2.685, 8.941, 19.174], ["Cu", 0.897, 1.585, 19.533], ["Cu", 2.685, 3.34, 19.881], ["Cu", 0.897, 5.09, 20.222], ["Cu", 2.685, 6.834, 20.562], ["Cu", 0.897, 8.587, 20.92], ["Cu", 2.685, 1.229, 21.281]], "upper_crystal": {"fills_the_heights_above_A": 21.453, "vectors_A": [[3.5757, 0.0, 0.0], [0.0, 9.1162, 0.0], [-1.7878, 1.7531, 0.3506]], "atoms_A": [["Cu", 2.685, 5.436, 18.473]]}}, "run_times": ["r²SCAN relaxation between two leads, in our DFT code (92 atoms): 11 s on one H200.", "r²SCAN relaxation of a bicrystal and its third vector, in our DFT code, 3 runs (68 to 204 atoms): 11 to 27 s each on one H100.", "r²SCAN relaxation between two leads, in our DFT code, 2 runs (92 to 276 atoms): 15 to 77 s each on one H100.", "r²SCAN transmission in our DFT code, 3 runs (138 to 414 atoms): 134 to 2,266 s each on one H100.", "PBEsol transmission in our DFT code, 3 runs (138 to 414 atoms): 113 to 1,302 s each on one H100.", "LDA transmission in our DFT code, 2 runs (138 to 414 atoms): 108 to 2,447 s each on one H100.", "r²SCAN relaxation of a bicrystal and its third vector, in our DFT code (68 atoms): 42 s on 16 vCPUs (Intel Xeon 6975P-C).", "LAK transmission in our DFT code, 2 runs (138 atoms): 120 to 175 s each on one H100."]}